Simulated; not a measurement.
{"formula": "Sr2Pd3Al5", "space_group": "Ibam", "property": "plasma frequency and Fermi velocity", "method": {"name": "r²SCAN", "program": "The DFT code and BoltzTraP2 26.3.1", "known_error": "In our tests on 28 metals, its plasma frequencies missed the measured ones by 13% in the median and were mostly too high, most of all in the magnets Fe and FeSn, at 1.7 and 2.6 times the measured."}, "notes": ["BoltzTraP2 interpolated the bands from 4508 irreducible k-points. The sums over the Fermi surface are at 300 K, without spin–orbit coupling. The plasma frequency is Drude's, unscreened. All electrons are taken to have one mean free path λ, which isn't calculated. Correlations that make electrons heavier are left out."], "structure": {"cell": {"a": 10.625, "b": 12.697, "c": 6}, "sites": [["Sr", "8j", 0.2301, 0.362, 0], ["Pd", "4a", 0, 0, 0.25], ["Pd", "8j", 0.1038, 0.6355, 0], ["Al", "4b", 0.5, 0, 0.25], ["Al", "8g", 0, 0.2209, 0.25], ["Al", "8j", 0.1537, 0.0979, 0]], "relaxed_in": "r²SCAN", "starting_structure": "a calculated one from the Alexandria database"}, "values": {"plasma_frequency_eV": 3.34, "rms_fermi_velocity_1e5_m_per_s": 4.46, "resistivity_times_mean_free_path_1e-16_ohm_m2": 21.1, "lowest_plasma_frequency_eV": 2.84, "highest_plasma_frequency_eV": 3.76, "resistivity_times_mean_free_path_along_best_axis_1e-16_ohm_m2": 16.9, "resistivity_times_mean_free_path_along_worst_axis_1e-16_ohm_m2": 28.8}, "ground_state": {"method": "r²SCAN", "program": "dft", "energy_above_hull_meV_per_atom": 61, "magnetic_order": "none"}, "notes_on_the_results": {"notes": ["The plasma frequency is 3.76 eV along c, 3.36 along b and 2.84 along a, with a root mean square of 3.34. On their own k-mesh, these sums have 0.43 states per eV and atom at the Fermi level.", "The resistivity times λ is 16.9 × 10⁻¹⁶ Ω m² along c, 20.6 along b and 28.8 along a, with a harmonic mean of 21.1."]}, "run_times": {"this_property": ["r²SCAN single point with band energies, 17 runs (20 atoms, 135 k-points): from 16 s (bands at 38 k-points) to 63 s (bands at 859 k-points) on 16 vCPUs (AMD EPYC), summing to 14 min.", "BoltzTraP2, band interpolation and Boltzmann transport, 5 runs (20 atoms, 9 bands): from 3 s (38 irreducible k-points) to 16 s (1,718 irreducible k-points) on 4 vCPUs (AMD EPYC), summing to 30 s.", "BoltzTraP2, band interpolation and Boltzmann transport (20 atoms, 9 bands, 4,508 irreducible k-points): 2.7 min on 32 vCPUs (AMD EPYC).", "Together these used 5.1 vCPU-hours."]}}